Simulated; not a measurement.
{"formula": "Rb2Mg2InBr7", "space_group": "I4/mmm", "property": "band gap", "method": {"name": "HSE06, without phonons or spin–orbit coupling, but for the values that name the coupling", "program": "dft"}, "notes": ["Coordinates of k are in the reciprocal axes of the conventional cell."], "structure": {"cell": {"a": 5.259, "c": 27.213}, "sites": [["Rb", "4e", 0, 0, 0.1806], ["Mg", "4e", 0, 0, 0.4012], ["In", "2a", 0, 0, 0], ["Br", "2b", 0, 0, 0.5], ["Br", "4e", 0, 0, 0.305], ["Br", "8g", 0, 0.5, 0.0935]], "relaxed_in": "r²SCAN+rVV10", "starting_structure": "a calculated one from the Alexandria database"}, "values": {"band_gap_eV": 4.37, "gap_type": "indirect", "valence_top_at": "zone-boundary point k = (0.5, 0, 0.5)", "conduction_bottom_at": "Γ", "least_direct_gap_eV": 4.83, "least_direct_gap_at": "zone-boundary point k = (0, 0, 1)", "band_gap_with_spin_orbit_eV": 4.34}, "ground_state": {"method": "r²SCAN+rVV10", "program": "dft", "energy_above_hull_meV_per_atom": 39, "band_gap_eV": 4.03, "magnetic_order": "none"}, "notes_on_the_results": {"notes": ["The gap with spin–orbit coupling is HSE06's, less the 0.03 eV that the coupling takes from the gap in r²SCAN on this structure."], "on_the_method": {"known_error": "In our tests on ten ionic halides to which it gave 4 to 6 eV, HSE06 was 1.1 to 2.6 eV narrower than the measured band gap."}}, "run_times": {"this_property": ["HSE06 single point with band energies (12 atoms, 25 k-points, bands at 6 k-points): 16 s on 16 vCPUs (Intel Xeon).", "r²SCAN single point, 2 runs (12 atoms): 14 s (100 k-points) and 15 s (25 k-points) on 4 vCPUs (Intel Xeon).", "r²SCAN single point with band energies, 2 runs (12 atoms, 25 k-points): 17 s (bands at 30 k-points) and 20 s (bands at 16 k-points) on 4 vCPUs (Intel Xeon).", "r²SCAN+SOC single point with band energies (12 atoms, 25 k-points, with a search for the band edges over many further k-points): 19 s on 16 vCPUs (Intel Xeon).", "Together these used 14 vCPU-minutes.", "Of these, the runs added for a study of the band edges with spin–orbit coupling (methods run: r²SCAN, r²SCAN+SOC) used 9.5 vCPU-minutes.", "A calculation may also rest on runs that weren't added for it."]}}